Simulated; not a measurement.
{"formula": "SnS", "space_group": "Pnma", "property": "the electronic and static permittivities, Born charges and optical vibrations at Γ", "method": {"name": "the dielectric response, starting from the crystal as relaxed in HSEsol", "program": "our DFT code", "as_run": ["Our DFT code calculated the response to a field and the vibrations at Γ by perturbation theory in HSEsol, for the relaxed crystal. The force constants come from a coarser k-mesh than usual, and are corrected by the change that r²SCAN shows between the two."], "in_general": "Perturbation theory gives the electronic permittivity and, except in most magnets, the Born charges. Where it can't take the ground state's functional, another stands in. Harmonic vibrations give the ions' part. Against measurements, r²SCAN's electronic permittivity was typically 5% off (HSE06's 2%), at worst 31% high or 66% low, and the top frequency 3%. Across 120 crystals, r²SCAN's static permittivity was typically 4% off below 20, and 21% above. Our DFT code gives the electrons' response and force constants. A repeat uses VASP. Our own scripts take slopes where runs give only forces or Berry phases, impose symmetry and sum rules, find the modes, and apply Gonze and Lee's formulas."}, "notes": ["Our DFT code calculated the response to a field and the vibrations at Γ by perturbation theory in HSEsol, for the relaxed crystal. The force constants come from a coarser k-mesh than usual, and are corrected by the change that r²SCAN shows between the two."], "caution": "Some of these results are doubtful; see the notes after them.", "structure": {"cell": {"a": 11.064, "b": 3.941, "c": 4.356}, "sites": [["Sn", "4c", 0.1183, 0.25, 0.1264], ["S", "4c", 0.3507, 0.25, 0.0182]], "relaxed_in": "HSEsol", "starting_structure": "a measured one from the Crystallography Open Database"}, "values": {"electronic_permittivity": null, "static_permittivity": null, "refractive_index": null, "birefringence": null, "lowest_optical_vibration_at_Γ_in_cm⁻¹": null, "highest_vibration_at_Γ_without_the_longitudinal_shift_in_cm⁻¹": null, "highest_vibration_at_Γ_with_the_longitudinal_shift_in_cm⁻¹": null}, "notes_on_the_results": {"notes": ["This tool's values are printed only as calculated, and are too unsure to count as results. The response to a field didn't converge with the k-points of our usual mesh, and no finer one was run.", "Electronic permittivity ε∞, with the ions held: 12.24 along a, 12.78 along b and 10.85 along c, with a mean of 11.96. Well below the gap and above the vibrations, the mean gives a refractive index of 3.458, and the birefringence is 0.281. Light that passes straight through the layers has indices of 3.294 and 3.575, which differ by 0.281.", "Born charges in e, as means over directions: Sn +3.63 (principal values +3.16, +3.83 and +3.91), S −3.63 (principal values −4.28, −3.91 and −2.72).", "Static permittivity, with the ions free and the cell held: 28.8 along a, 35.4 along b and 23.7 along c, with a mean of 29.3. For a field straight across the layers it is 28.8. Of the 17.3 that the ions add to the mean, 7.54 comes from the vibration at 166 cm⁻¹ (kinetic energy 79% S and 21% Sn), 5.10 from that at 191 cm⁻¹ (79% S and 21% Sn) and 2.21 from that at 197 cm⁻¹ (71% S and 29% Sn). The lowest vibration that adds 0.1 or more is at 74 cm⁻¹ (90% Sn and 10% S), and adds 0.13. The polar vibrations' mean frequency, weighted by what each adds and taken over inverse squares, is 166 cm⁻¹.", "Optical vibrations at Γ, without the longitudinal shift, run from 44 to 297 cm⁻¹, and number 21. The lowest one's kinetic energy is 87% Sn and 13% S, and the highest one's 82% S and 18% Sn. With the field that a long polar wave brings, the highest frequency in any direction is 297 cm⁻¹."], "on_the_method": {"caveats": ["This tool's values are printed only as calculated, and are too unsure to count as results."]}}, "run_times": {"this_calculation": ["Our DFT code, HSEsol DFPT Γ-point phonons with their ground state (8 atoms, 50 k-points): 15 min on 16 vCPUs (AMD EPYC).", "Our DFT code, r²SCAN DFPT Γ-point phonons with their ground state, 2 runs (8 atoms): 28 s (50 k-points) and 52 s (120 k-points) on 16 vCPUs (AMD EPYC).", "Our DFT code, HSEsol single point (8 atoms, 48 k-points): 37 s on 16 vCPUs (AMD EPYC).", "Our DFT code, HSEsol DFPT permittivity and Born charges with their ground state (8 atoms, 48 k-points): 12 min on 16 vCPUs (AMD EPYC).", "Our DFT code, r²SCAN DFPT permittivity and Born charges with their ground state (8 atoms, 48 k-points): 3.3 min on 4 vCPUs (Intel Xeon).", "Our DFT code, r²SCAN DFPT permittivity and Born charges with their ground state (8 atoms, 120 k-points, 2,200-point non-uniform k-mesh for the field's response in a reduced basis): 8.0 min on 16 vCPUs (AMD EPYC).", "Together these used 9.9 vCPU-hours."]}}